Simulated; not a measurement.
{"formula": "Y2SiSe", "space_group": "I4_1/amd", "property": "relaxed structure and formation energy", "method": {"name": "r²SCAN", "program": "dft", "known_error": "On compounds other than oxides and halides in our tests, it missed measured formation enthalpies by 0.06 eV per atom and volumes by 1.6% on average. Its competing phases and elements may have used any of our builds. Put on one zero, their energies agreed within 0.13 meV per atom in nine of ten, but about one magnetic run in fifty ended in another state."}, "notes": ["A learned potential took the relaxation's first steps, and DFT finished it. No distortion of lower symmetry was looked for, except any that an order of spins or orbitals brings, so the crystal may be unstable against one.", "The hull is built from a list of measured and predicted phases of these elements, in the same method. Most of those were relaxed by a learned potential and then loosely by DFT, which in a few left the potential's cell as it was.", "In our tests the cohesive energies of 22 transition metals missed by 0.4 eV per atom on average, and a compound carries its elements' errors in proportion.", "The states at the Fermi level are averaged over about 0.1 eV.", "The formation energy is relative to hcp Y (ferromagnetic in r²SCAN, unlike the real metal; the moments lower that metal by about 40 meV per Y atom), diamond Si and trigonal Se.", "Our list of phases has no other structure of this formula, so none was compared."], "structure": {"origin_choice": 2, "cell": {"a": 5.81, "c": 11.712}, "sites": [["Y", "8e", 0, 0.25, 0.1197], ["Si", "4a", 0, 0.75, 0.125], ["Se", "4b", 0, 0.25, 0.375]], "relaxed_in": "r²SCAN", "before_relaxation": {"source": "a calculated one from the Alexandria database", "space_group": "I4_1/amd", "origin_choice": 2, "cell": {"a": 5.807, "c": 11.682}, "sites": [["Y", "8e", 0, 0.25, 0.1208], ["Si", "4a", 0, 0.75, 0.125], ["Se", "4b", 0, 0.25, 0.375]]}}, "values": {"formation_energy_eV_per_atom": -1.528, "energy_above_hull_meV_per_atom": 12, "cohesive_energy_eV_per_atom": 5.39, "band_gap_eV": 0.0, "states_at_fermi_level_per_eV_per_atom": 0.13, "unenhanced_sommerfeld_coefficient_mJ_per_K2_per_mol_of_atoms": 0.31, "density_g_per_cm3": 4.79, "volume_Å3_per_atom": 24.71, "magnetic_order": "none", "dimensions_of_bonding": 3, "is_polar": false, "nearest_neighbours_Å": {"Y–Si": 2.87, "Y–Se": 2.91}, "neighbours": {"Y": "3 Si (1 at 2.87 and 2 at 2.91 Å) and 3 Se (2 at 2.91 and 1 at 2.99 Å)", "Si": "6 Y (2 at 2.87 and 4 at 2.91 Å) [octahedron]", "Se": "6 Y (4 at 2.91 and 2 at 2.99 Å) [SeY₆ octahedron]"}, "lowest_mixture_of_other_formulas": [{"formula": "Y3SiSe2", "space_group": "Immm", "share_of_atoms": 0.75, "formation_energy_eV_per_atom": -1.754, "structure_is_by_analogy": true}, {"formula": "YSi", "space_group": "Cmcm", "share_of_atoms": 0.25, "formation_energy_eV_per_atom": -0.9, "structure_is_from": "the Materials Project"}], "energy_above_that_mixture_meV_per_atom": 12}, "notes_on_the_results": {"notes": ["Through its 3 Se, Y shares edges with 2 Y, and corners with 11 Y (Y–Se–Y 89 to 180°). That count leaves out Si.", "The relaxed crystal is itself among the listed phases, one from Alexandria.", "No lower state came from starting with parallel spins.", "It has no gap, as the valence and conduction bands overlap, by at least 0.46 eV."]}, "run_times": {"relaxation_and_ground_state": ["The learned potential PET-MAD, first guess at the structure, which DFT may not use (8 atoms): 11 s on 4 vCPUs (AMD EPYC).", "r²SCAN single point, 5 runs (8 atoms): from 6 s (144 k-points, light settings) to 12 s (432 k-points) on 4 vCPUs (AMD EPYC), summing to 45 s.", "r²SCAN relaxation (8 atoms, 200 k-points, 5 steps): 19 s on 4 vCPUs (AMD EPYC).", "r²SCAN single point with band energies, 3 runs (8 atoms, 245 k-points): from 8 s (bands at 7 k-points) to 18 s (bands at 105 k-points) on 4 vCPUs (AMD EPYC), summing to 39 s.", "r²SCAN single point with band energies (8 atoms, 245 k-points, bands at 338 k-points): 12 s on 16 vCPUs (AMD EPYC).", "Together these used 11 vCPU-minutes."]}}